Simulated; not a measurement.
{"film": "amorphous In–Ga oxide (In:Ga = 3:1)", "defect": "an oxygen vacancy", "method": "Plane-wave PAW DFT in VASP 6.6.1, with the potentials In_d, Ga_d_GW, Zn, O and H, at 450 eV, in a periodic amorphous cell of about 72 metal atoms, made self-consistent at the one k-point (¼, ¼, ¼). Each run begins with a rough one in PBEsol, which in a charged cell gives a BRMIX warning, as it starts from neutral atoms. Every run is a single point at a structure that r²SCAN relaxed in our DFT code, in a cell that a learned potential had quenched. A defect's structure is a minimum from a search about one site. It needn't be the lowest there, nor its charge the stable one. The cell has one defect for about 100 O, and a uniform background cancels any charge. Its O are matched to the perfect film's by the least movement, which also names any vacant site, and a distance from the defect is from the nearest of that site and its H. r²SCAN and LAK are meta-GGAs, and HSE06 is a screened hybrid. A shift is a core electron's binding energy, as XPS sees it, less its element's mean in the perfect cell. An initial-state shift has no hole, and is that of the depth of r²SCAN's 1s level, for the metals too. A shift with the hole comes from the cost in total energy of taking an electron from one atom's O 1s, In 3d, Ga 2p or Zn 2p shell and out of the cell, while the valence electrons relax, without spin, and the atoms and the other core electrons are held. That cost less the 1s level's depth is set against its mean over eight O, or two atoms of that metal, drawn at random from the perfect cell, and the difference is added to the initial-state shift. A defect's cell is aligned with the perfect one on the levels of the half of the atoms that lie furthest from the defect. The atoms described are any hydroxyl's O, the nearest metal to any H on metal and, where electrons are trapped, the nearby metal or pair of metals whose spheres gain most s electrons in r²SCAN. Beside an H, those must also match the metals that hold the electrons in our DFT code. If that leaves no O or no metal, the most changed one is added, which is that within 4 Å whose 1s level the defect moves most, up or down. In, Ga and Zn count as bonded to O within 2.65, 2.35 and 2.5 Å, and to H within 2.45, 2.2 and 2.25, and H to O within 1.3.", "film's_making": "The film is modelled by 8 cubic, periodic and stoichiometric cells of 180 atoms, with no surface and no hydrogen of their own. A learned potential cooled each from a melt, at 10 K/ps from 1,900 to 700 K, at no pressure. r²SCAN relaxed the cells to zero pressure, though a cube keeps a shear stress of about 1 GPa, and aged them: it put a vacancy (neutral, and +2) or a proton at each O, or a hydride beside each metal atom, relaxed, undid that and relaxed again, and kept any form that was over 0.04 eV lower with no O–O or metal–metal bond. A wider search can still find lower ones. A sputtered or ALD film isn't made so, and its structure may differ.", "known_errors": "An initial-state shift can have the wrong sign beside a defect: in our first 450 or so defects, r²SCAN's hole added 0.4 to 1.0 eV at a hydroxyl, and took 0.3 to 1.0 eV from a metal with trapped electrons, 0.2 ± 0.1 from a hydride's metal and 0.1 ± 0.2 from an O beside a vacancy. Beside a charged defect that was alone, with no free carriers, the shifts would be roughly 0.2 eV higher for each positive charge and lower for each negative one, which can be 100% of them, and that isn't added. The few drawn atoms leave the zero of the shifts with a hole unsure by about 0.04 eV, or 8% of a shift of 0.5 eV. In five defects' cells, a cutoff of 600 eV or four k-points moved r²SCAN's shifts by at most 0.01 eV, or 2% of their mean size. Between gases, such shifts were within about 5% of those of PySCF with all electrons, though each metal had only two or three gases. No larger cell was tried, and no second code has repeated a film.", "lab_check": "Against hydroxyls' measured O 1s shifts in eight crystalline hydroxides and oxyhydroxides, r²SCAN's were 14% (0.16 eV) off on average, mostly too small, which passes our bar of 25%. LAK's and HSE06's were 12% off. In amorphous InGaZnO₄, ZnGa₂O₄ and ZnAl₂O₄, seven separations of O 1s from a metal's line, less the same in that metal's own oxide, were 92% (0.23 eV) off in r²SCAN, which misses that bar, though the sources themselves scatter by 0.1 to 0.3 eV. The shifts of metal–metal bonds in GaSe and InSe had the right sign and were 33% too small, but are too few for a test. No shift at a vacancy or a hydride was checked.", "series": "XPS shifts: oxygen vacancies in amorphous In–Ga oxide (In:Ga = 3:1)", "cell": {"name": "cell 5, site 174", "atoms_with_no_defect": "In54 Ga18 O108", "side_Å": 13.21, "film's_density_g/cm³": 6.51}, "charge": "0", "metals_about_the_vacant_site_in_the_perfect_film": "In2Ga2", "atoms_within_4_Å_of_the_defect_or_described_below,_by_their_numbers_in_this_cell,_xyz_in_Å": "the vacant site: 0.00 0.00 0.00; Ga 65: 0.81 0.64 1.09; Ga 61: -0.99 1.18 -0.63; O 72: 2.40 0.31 0.14; O 94: 0.48 -0.86 2.25; In 5: 1.73 -1.22 -1.39; In 30: -0.75 -2.28 1.16; O 95: -2.47 0.06 -1.23; O 109: 0.71 -2.73 -0.28; O 128: 0.04 1.72 2.43; O 129: -0.43 1.96 -2.20; O 118: 0.10 -1.35 -2.74; O 148: -2.31 -1.01 1.80; O 99: -2.06 2.54 0.24; O 125: -1.93 -2.87 -0.63; In 45: -1.97 -1.74 -2.51; O 91: 2.47 0.30 -2.65; In 28: -1.02 -0.02 3.62; In 23: -3.78 -0.68 0.33", "atoms": [{"line": "O 1s of atom 99", "is": "the most changed O within 4 Å", "neighbours_(and_how_many_O_each_metal_has)": "Ga at 1.87 Å (4 O), Ga at 1.94 Å (3 O), In at 2.21 Å (6 O)", "from_the_defect_Å": 3.27, "in_the_perfect_film": "Ga at 1.88 Å (4 O), Ga at 1.89 Å (4 O), In at 2.23 Å (6 O)", "moved_from_there_Å": 0.06, "initial-state_shift_in_r²SCAN_eV": 0.15, "of_which_the_change_from_the_perfect_film_eV": -0.28, "shift_with_the_hole_eV": {"r²SCAN": 0.18, "LAK": 0.19, "HSE06": 0.14}}, {"line": "Ga 2p of atom 61", "is": "a metal with a share of the trapped electrons", "neighbours": "O at 1.84, 1.94 and 1.95 Å; nearest metal Ga at 2.56 Å", "from_the_defect_Å": 1.67, "in_the_perfect_film": "O at 1.81, 1.83, 1.88 and 1.88 Å; nearest metal Ga at 3.28 Å", "moved_from_there_Å": 0.24, "s_electrons_gained_in_r²SCAN": 0.1, "initial-state_shift_in_r²SCAN_eV": -0.04, "of_which_the_change_from_the_perfect_film_eV": 0.0, "shift_with_the_hole_eV": {"r²SCAN": -0.47, "LAK": -0.52, "HSE06": -0.52}}, {"line": "Ga 2p of atom 65", "is": "a metal with a share of the trapped electrons", "neighbours": "O at 1.88, 1.88 and 1.93 Å; nearest metal Ga at 2.56 Å", "from_the_defect_Å": 1.51, "in_the_perfect_film": "O at 1.87, 1.87, 1.94, 1.99 and 2.07 Å; nearest metal In at 3.20 Å", "moved_from_there_Å": 0.54, "s_electrons_gained_in_r²SCAN": 0.09, "initial-state_shift_in_r²SCAN_eV": 0.29, "of_which_the_change_from_the_perfect_film_eV": 0.09, "shift_with_the_hole_eV": {"r²SCAN": -0.11, "LAK": -0.17, "HSE06": -0.14}}], "other_atoms_within_4_Å": {"columns": "the atom (and its neighbours), its distance from the defect in Å, its initial-state shift in r²SCAN, and the change in that from the perfect film, in eV", "rows": ["O 72 (In3Ga) 2.43 0.20 0.20", "O 94 (In3Ga) 2.46 0.32 -0.02", "In 5 (6 O, was 7 O) 2.53 -0.29 0.03", "In 30 (6 O) 2.66 0.03 0.11", "O 95 (In3Ga) 2.76 0.48 -0.07", "O 109 (In4) 2.83 0.03 -0.04", "O 128 (In3Ga) 2.98 -0.04 -0.07", "O 129 (In2Ga) 2.98 -0.43 -0.18", "O 118 (In3) 3.06 -0.86 0.10", "O 148 (In3Ga) 3.10 -0.24 -0.16", "O 125 (In4) 3.51 -0.18 -0.01", "In 45 (6 O) 3.63 -0.63 0.07", "O 91 (In3Ga) 3.63 -0.10 -0.03", "In 28 (7 O, was 6 O) 3.76 0.35 0.03", "In 23 (5 O) 3.86 0.14 -0.12"]}, "initial-state_shifts_in_r²SCAN_of_the_cell's_107_O": {"mean_change_from_the_perfect_film_of_the_11_within_4_Å_eV": -0.05, "greatest_eV": {"here": 0.91, "at_the_same_sites_in_the_perfect_film": 0.96}, "number_over_+0.8_eV": {"here": 1, "at_the_same_sites_in_the_perfect_film": 1}}, "mean_seconds_for_one_hole_on_16_vCPUs,_with_the_last_two_starting_from_r²SCAN's_orbitals": {"the start in PBEsol": 311, "r²SCAN": 499, "LAK": 706, "HSE06": 2821}, "run_times": ["r²SCAN ground state, with core levels and field gradients, in VASP, 2 runs (179 to 180 atoms): 562 to 645 s each on 16 vCPUs (AMD EPYC).", "single points with a core hole in r²SCAN, then LAK, then HSE06, in VASP, 3 runs (179 atoms): 3,983 to 4,558 s each on 16 vCPUs (AMD EPYC, Intel Xeon).", "LAK ground state, with core levels and field gradients, in VASP (179 atoms): 1,262 s on 16 vCPUs (AMD EPYC).", "HSE06 ground state, with core levels and field gradients, in VASP (179 atoms): 2,766 s on 16 vCPUs (Intel Xeon)."]}